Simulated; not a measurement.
{"series": "The residual resistivity of amorphous W–Si–C with W:Si about 3:2", "what_changes": "the share of C", "about": "These values are gathered from the members' own records, and the series may have further members that aren't given here. A pair of members is compared in the methods that have both. The methods disagree on it if two put it in opposite orders, each by more than any stated margin, and it's otherwise too close to tell if one is within that margin. Signs are counted likewise. A percentage is null where the mean size is within the margin. Agreement between methods doesn't show that they're right.", "quantities": [{"quantity": "the residual resistivity, in µΩ·cm", "methods_and_checks": ["The Kubo–Greenwood formula on plane-wave DFT in VASP, with our own extrapolation from an added scattering rate η to none, in three glasses of about 140 atoms that a learned potential quenched, with their atoms at rest after relaxations by a learned potential and then PBEsol. The cells' scatter leaves a value unsure by several per cent or more, in all the methods alike, so close members' order is unsure. We haven't tested the size of the glass's cell, or the speed of its quench. This method missed its lab check on glasses. r²SCAN (or PBEsol, for one with moments) was off by a factor of 1.5 on average, where our limit for passing is 1.35, against the measured resistivities of 14 amorphous alloys of transition metals with Si, Al or N. It was too low for 12 of them, and sevenfold too low for the richest in Si. It also put two of Ti with Si in the wrong order, among three pairs that differ only in composition. All were of two elements, only one had N, and none had Cu, Ru, Rh, Ir, B, C, O or two transition metals."], "members": [{"member": "10.0 at.% C", "r²SCAN": 206.0, "PBEsol": 196.0, "LDA": 194.0}, {"member": "25.0 at.% C", "note": "Up to 6 of a cell's light atoms ended within 1.6 Å of another, and so are bonded to each other. A relaxation stopped early, with forces of up to 0.16 eV/Å and pressures of up to 0.1 GPa.", "r²SCAN": 234.0, "PBEsol": 220.0, "LDA": 219.0}, {"member": "40.0 at.% C", "note": "In our lab check, glasses with 65% of Si or more came out too low, by up to sevenfold. Up to 28 of a cell's light atoms ended within 1.6 Å of another, and so are bonded to each other.", "r²SCAN": 265.0, "PBEsol": 247.0, "LDA": 246.0}], "agreement": {"margin": 10.0, "all methods": {"on_each_member's_sign": {"agree": 3, "disagree": 0}, "on_each_pair's_order": {"agree": 3, "disagree": 0}}, "PBEsol against r²SCAN": {"on_each_member's_sign": {"agree": 3, "disagree": 0}, "on_each_pair's_order": {"agree": 3, "disagree": 0}, "mean_difference": -14.0, "mean_absolute_difference_as_percent_of_the_mean_size": 6.0, "mean_absolute_difference_in_changes_between_members_as_percent_of_their_mean_size": 13.6}, "LDA against r²SCAN": {"on_each_member's_sign": {"agree": 3, "disagree": 0}, "on_each_pair's_order": {"agree": 3, "disagree": 0}, "mean_difference": -15.3, "mean_absolute_difference_as_percent_of_the_mean_size": 6.5, "mean_absolute_difference_in_changes_between_members_as_percent_of_their_mean_size": 11.9}}}]}